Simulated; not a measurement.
{"formula": "ScTaRu", "space_group": "I4/mmm", "property": "relaxed structure and formation energy", "method": {"name": "r²SCAN", "program": "dft", "known_error": "On alloys and other crystals with few anions or none in our tests, it missed measured formation enthalpies by 0.05 eV per atom and volumes by 1.5% on average. Its competing phases and elements may have used any of our builds. Put on one zero, their energies agreed within 0.13 meV per atom in nine of ten, but about one magnetic run in fifty ended in another state."}, "notes": ["A learned potential took the relaxation's first steps, and DFT finished it. No distortion of lower symmetry was looked for, except any that an order of spins or orbitals brings, so the crystal may be unstable against one.", "The values with spin–orbit coupling rest on a further run, with no atom moved. All the others leave it out.", "The hull is built from a list of measured and predicted phases of these elements, in the same method. Most of those were relaxed by a learned potential and then loosely by DFT, which in a few left the potential's cell as it was.", "In our tests the cohesive energies of 22 transition metals missed by 0.4 eV per atom on average, and a compound carries its elements' errors in proportion.", "The states at the Fermi level are averaged over about 0.1 eV.", "The formation energy is relative to hcp Sc (ferromagnetic in r²SCAN, unlike the real metal; the moments lower that metal by about 40 meV per Sc atom), bcc Ta and hcp Ru.", "Our list of phases has no other structure of this formula, so none was compared."], "values": {"formation_energy_eV_per_atom": -0.396, "energy_above_hull_meV_per_atom": 78, "cohesive_energy_eV_per_atom": 6.49, "band_gap_eV": 0.0, "states_at_fermi_level_per_eV_per_atom": 0.67, "unenhanced_sommerfeld_coefficient_mJ_per_K2_per_mol_of_atoms": 1.57, "density_g_per_cm3": 9.41, "volume_Å3_per_atom": 19.22, "magnetic_order": "none", "formation_energy_with_spin_orbit_eV_per_atom": -0.4, "band_gap_with_spin_orbit_eV": 0.0, "states_at_fermi_level_with_spin_orbit_per_eV_per_atom": 0.67, "dimensions_of_bonding": 3, "is_polar": false, "nearest_neighbours_Å": {"Ta–Ru": 2.69, "Sc–Ru": 2.79}, "neighbours": {"Sc": "4 Ru at 2.79 Å, 5 Sc (4 at 3.12 and 1 at 3.51 Å) and 1 Ta at 3.23 Å", "Ta": "5 Ru (4 at 2.69 and 1 at 3.40 Å), 8 Ta (4 at 2.89 and 4 at 3.12 Å) and 1 Sc at 3.23 Å", "Ru": "5 Ta (4 at 2.69 and 1 at 3.40 Å), 4 Sc at 2.79 Å and 4 Ru at 3.12 Å"}, "lowest_mixture_of_other_formulas": [{"formula": "Sc2Ru", "space_group": "I4/mmm", "share_of_atoms": 0.385, "formation_energy_eV_per_atom": -0.506, "structure_is_from": "OQMD"}, {"formula": "Ta5Ru", "space_group": "C2/m", "share_of_atoms": 0.308, "formation_energy_eV_per_atom": -0.229, "structure_is_from": "Alexandria"}, {"formula": "ScTaRu2", "space_group": "Fm-3m", "share_of_atoms": 0.308, "formation_energy_eV_per_atom": -0.68, "structure_is_from": "the Materials Project"}], "energy_above_that_mixture_meV_per_atom": 78}, "structure": {"cell": {"a": 3.121, "c": 23.688}, "sites": [["Sc", "4e", 0, 0, 0.0741], ["Ta", "4e", 0, 0, 0.2107], ["Ru", "4e", 0, 0, 0.3541]], "relaxed_in": "r²SCAN", "before_relaxation": {"source": "a calculated one from the Alexandria database", "space_group": "I4/mmm", "cell": {"a": 3.134, "c": 23.654}, "sites": [["Sc", "4e", 0, 0, 0.0729], ["Ta", "4e", 0, 0, 0.2106], ["Ru", "4e", 0, 0, 0.3551]]}}, "notes_on_the_results": {"notes": ["No lower state came from starting with parallel or opposed spins."]}, "run_times": {"relaxation_and_ground_state": ["The learned potential PET-MAD, first guess at the structure, which DFT may not use (6 atoms): 12 s on 4 vCPUs (AMD EPYC).", "r²SCAN single point, 11 runs: from 7 s (6 atoms, 256 k-points, light settings) to 36 s (12 atoms, 128 k-points, spin-polarised, light settings) on 4 vCPUs (Intel Xeon), summing to 3.4 min.", "r²SCAN single point (12 atoms, 196 k-points, spin-polarised, light settings): 10 s on 16 vCPUs (AMD EPYC).", "r²SCAN relaxation (6 atoms, 324 k-points, 6 steps): 23 s on 4 vCPUs (Intel Xeon).", "r²SCAN relaxation (6 atoms, 1,024 k-points, 5 steps): 9 s on 16 vCPUs (Intel Xeon).", "r²SCAN single point with band energies (6 atoms, 400 k-points, bands at 198 k-points): 22 s on 4 vCPUs (Intel Xeon).", "r²SCAN single point with density of states (6 atoms, 243 k-points, 1,944-point k-mesh for the density of states): 18 s on 4 vCPUs (Intel Xeon).", "r²SCAN+SOC single point with density of states (6 atoms, 243 k-points, 1,944-point k-mesh for the density of states): 12 s on 16 vCPUs (Intel Xeon).", "Together these used 27 vCPU-minutes."]}}